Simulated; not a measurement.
{"formula": "NOF", "space_group": "P2_12_12_1", "property": "relaxed structure and formation energy", "method": {"name": "r²SCAN+rVV10", "program": "dft", "known_error": "On crystals of molecules or chains in our tests, it missed measured formation enthalpies by 0.07 eV per atom and volumes by 3% on average; but in 131 F-rich crystals, r²SCAN+rVV10, mostly without a U, made every volume smaller than the measured one, by 6% on average. Its competing phases and elements may have used any of our builds. Put on one zero, their energies agreed within 0.13 meV per atom in nine of ten, but about one magnetic run in fifty ended in another state."}, "notes": ["The hull is built from a list of measured and predicted phases of these elements, in the same method. Most of those were relaxed by a learned potential and then loosely by DFT, which in a few left the potential's cell as it was.", "The cohesive energy is relative to free atoms, and not to free molecules.", "The formation energy is relative to N₂ molecules, O₂ molecules and F₂ molecules.", "Our list of phases has no other structure of this formula, so none was compared.", "In a crystal of molecules, the gap in r²SCAN+rVV10 was typically 35 to 45% narrower than by G₀W₀ in our tests."], "structure": {"cell": {"a": 3.836, "b": 4.151, "c": 10.08}, "sites": [["N", "4a", 0.1823, -0.0133, 0.0904], ["O", "4a", 0.0866, 0.0499, 0.6543], ["F", "4a", 0.0078, 0.3507, 0.1233]], "relaxed_in": "r²SCAN+rVV10", "before_relaxation": {"source": "a calculated one from the Materials Project", "space_group": "P2_12_12_1", "cell": {"a": 4.013, "b": 4.282, "c": 10.008}, "sites": [["N", "4a", 0.1671, 0.0012, 0.096], ["O", "4a", 0.0935, 0.0369, 0.6527], ["F", "4a", 0.0271, 0.355, 0.126]]}}, "values": {"formation_energy_eV_per_atom": -0.506, "energy_above_hull_meV_per_atom": 0, "cohesive_energy_eV_per_atom": 3.35, "band_gap_eV": 3.45, "gap_is_direct": false, "least_direct_gap_eV": 3.67, "density_g_per_cm3": 2.03, "volume_Å3_per_atom": 13.38, "magnetic_order": "none", "dimensions_of_bonding": 0, "is_polar": false, "nearest_neighbours_Å": {"N–O": 1.11, "N–F": 1.69}, "neighbours": {"N": "1 O at 1.11 Å and 1 F at 1.69 Å (O–N–F 109°)", "O": "1 N at 1.11 Å", "F": "1 N at 1.69 Å"}, "lowest_mixture_of_other_formulas": [{"formula": "NO2F", "space_group": "Cc", "share_of_atoms": 0.533, "formation_energy_eV_per_atom": -0.532, "structure_is_by_analogy": true}, {"formula": "NOF3", "space_group": "Cc", "share_of_atoms": 0.333, "formation_energy_eV_per_atom": -0.605, "structure_is_from": "our own calculations"}, {"formula": "N2", "space_group": "P4_2/mnm", "share_of_atoms": 0.133, "formation_energy_eV_per_atom": -0.047, "structure_is_from": "the Materials Project"}], "energy_above_that_mixture_meV_per_atom": -14}, "measured": ["Measured on NOF (solid): density 1.719 g/cm³ (solid, below melting point).", "Measured on FNO (solid): density 1.719 g/cm³."], "notes_on_the_results": {"notes": ["DFT reaches this structure both by itself and after a learned potential has taken the relaxation's first steps. No distortion of lower symmetry was looked for, except any that an order of spins or orbitals brings, so the crystal may be unstable against one.", "The strongest bonds, judged by their lengths, form separate NOF groups, and the shortest contact between those is N–F at 2.58 Å.", "No moments survive from a start with parallel spins.", "The band gap is indirect, from the zone-boundary point k = (0, 0.5, 0.5) to Γ. The least direct gap lies at a point near k = (0, 0.33, 0). Here k is in the reciprocal axes of the conventional cell."]}, "run_times": {"relaxation_and_ground_state": ["r²SCAN+rVV10 single point, 2 runs (12 atoms, 60 k-points, spin-polarised): 14 s each on 4 vCPUs (Intel Xeon).", "r²SCAN+rVV10 relaxation, 5 runs (12 atoms): from 7 s (40 k-points, 8 steps) to 24 s (240 k-points, 2 steps) on 4 vCPUs, summing to 74 s.", "r²SCAN+rVV10 single point with band energies, 3 runs (12 atoms, 60 k-points): from 8 s (bands at 23 k-points) to 19 s (bands at 102 k-points) on 4 vCPUs (Intel Xeon), summing to 37 s.", "Together these used 9.3 vCPU-minutes."]}}